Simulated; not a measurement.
{"formula": "LaPdAuSn2", "space_group": "I-4m2", "property": "orbital make-up of the electronic states", "method": {"name": "r²SCAN, with Löwdin's projections of the states", "program": "our DFT code", "known_error": "In our tests on 61 crystals, our DFT code and VASP agreed within 0.05 eV on a centre and 1 point on a share nine times in ten, but another choice of orbitals often changes a share by 10 to 60% of itself, and typically moves a centre by 0.1 eV, or by 0.3 for an early metal's d and 0.7 for a metal's p."}, "notes": ["Our DFT code projects the states on free atoms' orbitals, made orthogonal by Löwdin's method, and our own script averages over energy, so counts and shares are approximate.", "A shell's centre is the mean energy of the middle 80% of its filled states, over all its element's atoms, and its marks are the means around their 10% and 90% points. Its count includes its share of the bonds, so a formally empty shell has one too.", "Energies are from the Fermi level, and states are counted down to −12 eV, or −17 for La 5d, Sn 5s and Sn 5p. A shell may have gaps between its marks, so its centre is a mean and needn't be a level. Weight in a distant band can pull a mark far out, and the centre too.", "Densities of states are of both spins, and are converged to about 5%, except beside narrow peaks and in dips. Those at the Fermi level are averaged over about 0.1 eV, so beside a steep edge they take in its tail.", "The rest of the states lies in shells that aren't named, such as most elements' outer s, or in no orbital, as between the atoms. Most metals' empty p shells aren't projected on, so their neighbours' counts and shares take in part of that weight.", "The d shell of La is wide enough to take in part of the neighbours' states, so its weight in the filled states and at the Fermi level can be too high.", "The f shell of La is empty in the free atom, so its count is mixed in from other states, and its weight in the filled states and at the Fermi level depends much on the projection.", "These states are calculated without spin–orbit coupling, which would split Au 5d and Sn 5p."], "caution": "The crystal's structure or ground state is in some doubt; see the notes after the results.", "values": {"filled_shells": {"La 5d": {"electrons_per_atom": 2.1, "centre_eV": -2.1, "lower_mark_eV": -6.9, "upper_mark_eV": -0.3}, "La 4f": {"electrons_per_atom": 0.1, "centre_eV": -1.63, "lower_mark_eV": -5.0, "upper_mark_eV": -0.2}, "Pd 4d": {"electrons_per_atom": 9.4, "centre_eV": -3.0, "lower_mark_eV": -4.2, "upper_mark_eV": -1.5}, "Au 5d": {"electrons_per_atom": 9.6, "centre_eV": -5.16, "lower_mark_eV": -6.0, "upper_mark_eV": -3.5}, "Sn 5s": {"electrons_per_atom": 1.4, "centre_eV": -7.89, "lower_mark_eV": -9.6, "upper_mark_eV": -2.4}, "Sn 5p": {"electrons_per_atom": 2.9, "centre_eV": -3.1, "lower_mark_eV": -6.2, "upper_mark_eV": -0.7}}, "states_at_the_fermi_level_per_eV_per_atom": 0.38, "mean_states_per_eV_per_atom_in_ranges_from_the_fermi_level": {"−1.5 to 0 eV": 0.57, "−0.3 to 0 eV": 0.4, "0 to 0.3 eV": 0.38, "0 to 1.5 eV": 0.45}, "shares_at_the_fermi_level_percent": {"La 5d": 33, "Sn 5p": 31, "Pd 4d": 12, "La 4f": 6, "Sn 5s": 5, "Au 5d": 4, "the rest": 9}, "states_at_the_fermi_level_per_eV_per_atom_of_its_element": {"La 5d": 0.63, "La 4f": 0.11, "Pd 4d": 0.22, "Au 5d": 0.084, "Sn 5s": 0.046, "Sn 5p": 0.3}}, "structure": {"cell": {"a": 4.659, "c": 10.973}, "sites": [["La", "2a", 0, 0, 0], ["Pd", "2c", 0, 0.5, 0.25], ["Au", "2d", 0, 0.5, 0.75], ["Sn", "4e", 0, 0, 0.3723]], "relaxed_in": "r²SCAN", "starting_structure": "a guess, made by putting other elements into a known structure and scaling its cell"}, "ground_state": {"method": "r²SCAN", "program": "our DFT code", "energy_above_hull_meV_per_atom": 65, "magnetic_order": "none"}, "notes_on_the_results": {"notes": ["Within 1.5 eV of the Fermi level the density of states, per eV and atom and averaged over about 0.1 eV, is highest (1.88) at the upper end of that range. Within 1.5 eV of the Fermi level it is lowest (0.21) at +0.85 eV.", "The remaining notes are on the crystal's structure and ground state.", "The crystal lies 65 meV per atom above another structure of this formula, one from OQMD in space group P2_1/m."]}, "run_times": {"this_property": ["Our DFT code, r²SCAN single point with density of states (5 atoms, 8×8×8 k-mesh, 15×15×15 k-mesh for the density of states): 2.0 min on 4 vCPUs (Intel Xeon)."]}}